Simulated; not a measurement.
{"formula": "CeIr2", "space_group": "Fd-3m", "property": "surface energy and work function", "of": {"face": "(1 1 0)", "terminations": ["CeIr, with Ir at 1.34 Å beneath it as cut", "Ir, with CeIr at 1.34 Å beneath it as cut"]}, "method": {"name": "r²SCAN on a slab", "program": "dft", "known_error": "In our r²SCAN tests on four faces of Fe and Ni, work functions were 0.25 to 1.0 eV too low, and Fe's mean surface energy matched measurement; other magnets' are untested."}, "notes": ["The slab was started in the crystal's magnetic order, and no other was tried at the face.", "Its f electrons can settle in other orbitals than the crystal's, which isn't checked directly. In our tests that moved a metal's surface energy by about 0.1 J/m², and made an oxide's far too high.", "The surface stress is rough: in our test on one face of a metal, it went from 0.8 to 1.9 N/m with the mesh and the thickness.", "The moments are sizes, for each element's outermost atoms, however deep those lie. Each is within a sphere whose radius is about 0.4 of its atom's shortest bond, so a change in that bond at the face changes the value by that alone.", "The cut breaks 34.4 Ce–Ir (3.14 Å), 14.8 Ir–Ir (2.68 Å) and 4.9 Ce–Ce (3.28 Å) bonds per nm², for the two new faces together.", "The slab's two sides differ, so its energy and stress are their means, and any pair of numbers is in the order of the terminations.", "The slab is bare and stoichiometric. A learned potential (PET-OMat) chose its cut and starting positions, from which r²SCAN relaxed it, with its middle held. A reconstruction may have been missed, and no other thickness was tried.", "The values leave out spin–orbit coupling.", "The remaining notes are on the crystal's structure and ground state.", "r²SCAN leaves the 4f electron of trivalent Ce at the Fermi level, which can make an insulator a metal. A partly filled 4f shell has several states in r²SCAN, and a calculation can end in one that is up to 0.1 eV per atom above the lowest."], "caution": "Some of these results are doubtful; see the notes after them.", "values": {"mean_surface_energy_J_per_m2": 2.01, "work_function_eV": [2.97, 4.45], "mean_tensile_surface_stress_averaged_over_directions_N_per_m": 1.9, "outer_atoms_move_out_from_slab_middle_A": [{"Ce": -0.08, "Ir": -0.22}, {"Ir": -0.17}], "moment_within_spheres_of_topmost_atoms_μB": [{"Ce": 0.93}, {"Ce": 0.01}], "their_moment_within_spheres_in_the_crystal_μB": [{"Ce": 0.36}, {"Ce": 0.36}]}, "structure": {"origin_choice": 2, "cell": {"a": 7.584}, "sites": [["Ce", "8a", 0.125, 0.125, 0.125], ["Ir", "16d", 0.5, 0.5, 0.5]], "relaxed_in": "r²SCAN", "starting_structure": "a calculated one from the Materials Project", "slab": {"atoms": 24, "thickness_A": 10.7, "surface_cell": {"a": 5.36, "b": 7.58, "gamma": 90.0}}}, "ground_state": {"method": "r²SCAN", "program": "dft", "energy_above_hull_meV_per_atom": 0, "magnetic_order": "ferromagnetic", "kind_of_order_is_decided_in_this_method": false}, "notes_on_the_results": {"notes": ["Those differ slightly, which adds to the error of any difference between the runs, and can by itself fail a check.", "Another cut of this face gives 1.84 J/m².", "Another cut of this face gives 1.93 J/m².", "The remaining notes are on the crystal's structure and ground state.", "The magnetic order is undecided, since the lowest states are too close to rank with confidence. DFT often gives a metal weak moments that the real one lacks, so this one's may not be real."]}, "run_times": {"this_property": ["The learned potential PET-OMat, first guess at the structure, which DFT may not use (6 atoms): 12 s on 4 vCPUs (AMD EPYC).", "The learned potential PET-OMat, screening and relaxations of candidate slabs, 3 runs (at most 96 atoms): from 38 s (1 face) to 3.7 min (7 faces) on 16 vCPUs, summing to 5.1 min.", "r²SCAN relaxation in a fixed cell, 2 runs (18 atoms, 49 k-points, spin-polarised, cell with vacuum): 3.5 min (5 steps) and 15 min (4 steps) on 16 vCPUs.", "r²SCAN relaxation in a fixed cell (36 atoms, 28 k-points, spin-polarised, cell with vacuum, 8 steps): 3.9 h on 32 vCPUs (Intel Xeon).", "r²SCAN single point, with its SCF unconverged, 3 runs (spin-polarised, cell with vacuum): from 10 min (18 atoms, 121 k-points) to 66 min (36 atoms, 66 k-points) on 16 vCPUs (Intel Xeon), summing to 1.9 h.", "r²SCAN single point (18 atoms, 121 k-points, spin-polarised, cell with vacuum): 12 min on 16 vCPUs (AMD EPYC).", "r²SCAN single point, 2 runs (spin-polarised, cell with vacuum): 34 min (18 atoms, 121 k-points) and 2.1 h (36 atoms, 66 k-points) on 32 vCPUs (Intel Xeon).", "r²SCAN single point, 8 runs (spin-polarised): from 1.8 min (6 atoms, 1,815 k-points) to 7.1 min (12 atoms, 1,152 k-points) on 4 vCPUs, summing to 33 min.", "r²SCAN single point, 6 runs (spin-polarised): from 95 s (12 atoms, 990 k-points) to 5.0 min (24 atoms, 88 k-points, cell with vacuum) on 16 vCPUs, summing to 19 min.", "r²SCAN relaxation in a fixed cell, with its SCF unconverged (36 atoms, 28 k-points, spin-polarised, cell with vacuum): 28 min on 16 vCPUs (Intel Xeon).", "r²SCAN relaxation in a fixed cell (36 atoms, 25 k-points, spin-polarised, cell with vacuum, 7 steps): 11 s on one H100 GPU.", "r²SCAN relaxation in a fixed cell, 3 runs (24 atoms, 35 k-points, spin-polarised, cell with vacuum): from 54 s (5 steps) to 4.3 min (8 steps) on 16 vCPUs, summing to 6.6 min.", "Together these used 266 vCPU-hours and 11 s of an H100.", "These runs were for 7 cuts of its faces together."]}}